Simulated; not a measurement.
{"formula": "AgCu3F9", "space_group": "P2_1/m", "property": "surface energy and work function", "of": {"face": "(0 1 0)", "terminations": ["AgF2 (out of AgF3), with 3 F at 1.52 Å beneath it as cut", "F (out of AgF3), with 3 F at 1.52 Å beneath it as cut"]}, "method": {"name": "r²SCAN on a slab", "program": "dft", "known_error": "In our r²SCAN tests on four faces of Fe and Ni, work functions were 0.25 to 1.0 eV too low, and Fe's mean surface energy matched measurement; other magnets' are untested."}, "notes": ["The slab was started in the crystal's magnetic order, and no other was tried at the face.", "The surface stress is rough: in our test on one face of a metal, it went from 0.8 to 1.9 N/m with the mesh and the thickness.", "The moments are sizes, for each element's outermost atoms, however deep those lie. Each is within a sphere whose radius is about 0.4 of its atom's shortest bond, so a change in that bond at the face changes the value by that alone.", "The cut shares one plane's atoms unevenly between the two sides, and a face that ends in a whole plane can have very different values.", "The cut breaks 7.2 Ag–F (2.41 to 2.55 Å) and 7.2 Cu–F (1.93 to 1.96 Å) bonds per nm², for the two new faces together.", "The slab's two sides differ, so its energy and stress are their means, and any pair of numbers is in the order of the terminations.", "The slab is bare and stoichiometric. A learned potential (PET-OMat) chose its cut and starting positions, from which r²SCAN relaxed it, with its middle held. A reconstruction may have been missed, and no other thickness was tried.", "The remaining notes are on the crystal's structure and ground state.", "A non-collinear magnetic order, of which none was calculated, may be lower.", "Without a U, r²SCAN can turn an insulating oxide or halide with moments into a metal.", "r²SCAN can give a metal moments that are too large, or that the real one lacks, and can choose the wrong order."], "caution": "The crystal's structure or ground state is in some doubt; see the notes after the results.", "values": {"mean_surface_energy_J_per_m2": 0.52, "work_function_eV": [7.04, 8.65], "mean_tensile_surface_stress_averaged_over_directions_N_per_m": 0.6, "outer_atoms_move_out_from_slab_middle_A": [{"Ag": -0.25, "F": -0.13}, {"F": -0.14}], "moment_within_spheres_of_topmost_atoms_μB": [{"Cu": 0.95}, {"Cu": 0.94}], "their_moment_within_spheres_in_the_crystal_μB": [{"Cu": 1.02}, {"Cu": 1.02}]}, "structure": {"cell": {"a": 5.288, "b": 7.487, "c": 7.912, "beta": 94.61}, "sites": [["Ag", "2e", 0.0322, 0.25, 0.4247], ["Cu", "2a", 0, 0, 0], ["Cu", "4f", 0.4661, 0.003, 0.6882], ["F", "2e", 0.0888, 0.25, 0.9907], ["F", "2e", 0.359, 0.25, 0.6618], ["F", "2e", 0.4408, 0.25, 0.3053], ["F", "4f", 0.1601, 0.5482, 0.7956], ["F", "4f", 0.2704, 0.5439, 0.4719], ["F", "4f", 0.3133, 0.5504, 0.1235]], "relaxed_in": "r²SCAN", "starting_structure": "a calculated one from the Alexandria database", "slab": {"atoms": 52, "thickness_A": 15.0, "surface_cell": {"a": 5.29, "b": 7.91, "gamma": 85.4}}}, "ground_state": {"method": "r²SCAN", "program": "dft", "energy_above_hull_meV_per_atom": 9, "magnetic_order": "ferrimagnetic", "kind_of_order_is_decided_in_this_method": false}, "notes_on_the_results": {"notes": ["Another cut of this face gives 0.49 J/m², as the mean of its two sides.", "The remaining notes are on the crystal's structure and ground state.", "The magnetic order is undecided, since the lowest states are too close to rank with confidence."]}, "run_times": {"this_property": ["The learned potential PET-OMat, first guess at the structure, which DFT may not use (26 atoms): 15 s on 4 vCPUs (AMD EPYC).", "The learned potential PET-OMat, screening and relaxations of candidate slabs, 4 runs: from 73 s (at most 96 atoms, 1 face) to 3.6 min (at most 96 atoms, 10 faces) on 16 vCPUs, summing to 9.6 min.", "r²SCAN relaxation in a fixed cell, 5 runs (spin-polarised, cell with vacuum): from 4.2 min (52 atoms, 35 k-points, 7 steps) to 11 min (52 atoms, 35 k-points, 8 steps) on 16 vCPUs (Intel Xeon), summing to 38 min.", "r²SCAN single point, 8 runs (spin-polarised): from 71 s (26 atoms, 792 k-points) to 15 min (52 atoms, 77 k-points, cell with vacuum) on 16 vCPUs, summing to 44 min.", "Together these used 24 vCPU-hours.", "These runs were for 5 cuts of its faces together."]}}